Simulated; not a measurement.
{"formula": "Ca2Mg2GeSi", "space_group": "P4mm", "property": "point defect", "of": {"defect": "La on Ca's site", "site": ["Ca", "1a", 0, 0, 0]}, "method": {"name": "r²SCAN supercell at one k-point, searched from several starting structures in PBEsol, corrected for its size, and set against HSE06's band edges", "program": "VASP 6.6.1, with our DFT code for the band edges and the permittivity, and pydefect 0.10.1 for the correction"}, "notes": ["Only the nearest neighbours are listed, so longer bonds may be left out."], "caution": "Some of these results are doubtful; see the notes after them.", "values": {"host_band_gap_eV": 0.5, "stable_charges": [1, 0], "transition_levels": [{"charges": "+1/0", "above_valence_band_eV": 0.48, "below_conduction_band_eV": 0.01, "kind": "shallow donor"}], "formation_energy_with_fermi_level_at_valence_band_top_eV": {"+1": -0.07, "0": 0.41}, "formation_energy_with_fermi_level_in_mid_gap_eV": 0.18, "growth_for_these_energies": {"favours_the_defect": "most", "chemical_potentials_from_elements_at_0_K_eV": {"La": -0.9, "Ca": -0.6}, "in_equilibrium_with": ["the phases into which the crystal would decompose, in its place", "elemental Mg", "solid CaMgSi from the Materials Project", "solid La₂MgSi₂ from the Materials Project"]}}, "structure": {"cell": {"a": 4.391, "c": 7.295}, "sites": [["Ca", "1a", 0, 0, 0], ["Ca", "1b", 0.5, 0.5, 0.3086], ["Mg", "2c", 0.5, 0, 0.6554], ["Ge", "1a", 0, 0, 0.4214], ["Si", "1b", 0.5, 0.5, 0.8853]], "relaxed_in": "r²SCAN", "starting_structure": "a calculated one from the Open Quantum Materials Database"}, "ground_state": {"method": "r²SCAN", "program": "our DFT code", "energy_above_hull_meV_per_atom": 24, "magnetic_order": "none"}, "notes_on_the_results": {"notes": ["Charges from +1 to −1 were calculated, in a supercell of 48 atoms whose images lie 11.4 Å apart. There, at one mean-value k-point, away from Γ, VASP relaxed eleven defect structures with PBEsol, and then, with r²SCAN, the best at each charge that the defect held. A relaxation stops, often at its first step in the second functional, once it is predicted to gain under 4 meV more in the first or 8 meV in the second, and that gain is counted. One that runs out of steps may have up to 50 meV left. The size correction (after Kumagai and Oba) uses a static permittivity of 23 to 27 by axis, from our DFT code's perturbation theory with r²SCAN. That functional gives this crystal a direct gap of only 0.32 eV, so the permittivity is a rough one, from a coarse k-mesh that avoids the points of high symmetry. Of two sites it is on the one that is lowest at a charge of +1, by 0.03 eV in PBEsol. Its other charges were started only there, and on another site its levels may differ.", "Aligned by the mean electrostatic potential, HSE06's valence-band top lies 0.16 eV below r²SCAN's, and its conduction-band bottom 0.06 eV above r²SCAN's, whose gap is 0.28 eV with the supercell's settings. Unless it is said below, a deep level stays put while those edges move, so its depth changes by that edge's shift.", "The level (+1/0) is shallow: no deeper state of its electron was found by a search that began in PBEsol, and a hydrogen-like model with a calculated band mass of 0.52 free-electron masses binds it by roughly 0.011 eV.", "At a charge of +1, it has 1 Ge at 3.05 Å, 4 Si at 3.19 Å and 4 Mg at 3.38 Å, where Ca had 1 Ge at 3.07 Å, 4 Si at 3.22 Å and 4 Mg at 3.34 Å.", "These energies put the crystal 24 meV per atom above its competing phases of other formulas, which is within the functional's error, so it is taken as level with them, which narrows the chemical potentials' range or fixes them.", "Where La has a partly filled d or f shell, its levels are less sure, since r²SCAN misplaces such a shell. At a charge of −1 the extra electrons spread widely from each of the search's usual starting structures that settled in PBEsol, whose conduction band lies too low. So four distorted starting structures were relaxed again at a k-point where that band lies 0.40 eV higher. None gave a settled structure with those electrons localised in the gap. A DX centre isn't ruled out.", "With the Fermi level less than 0.07 eV above the valence-band top its energy is below zero, so it would form until it had pushed the Fermi level back.", "The remaining notes are on the crystal's structure and ground state.", "In r²SCAN, a gap as narrow as this crystal's is often half the real one, or less."], "on_the_method": {"known_error": "Twenty donors' levels were 0.15 eV from measured ones on average, but the seven deeper than 0.1 eV were 0.4 off and the worst 1.4; formation energies were 0.5 eV off for Schottky and Frenkel pairs, nearly all in halides, and a like calculation of neutral oxygen vacancies was 0.8 eV off."}}, "run_times": {"this_property": ["Our DFT code, r²SCAN single point (6 atoms, 64 k-points): 7 s on 4 vCPUs (Intel Xeon).", "Our DFT code, HSE06 single point with band energies, 6 runs (6 atoms, 108 k-points): from 31 s (bands at 4 k-points) to 97 s (bands at 6 k-points) on 16 vCPUs, summing to 6.1 min.", "Our DFT code, r²SCAN single point with band energies (6 atoms, 128 k-points, bands at 4 k-points): 9 s on 4 vCPUs (Intel Xeon).", "Our DFT code, r²SCAN DFPT permittivity and Born charges with their ground state (6 atoms, 75 k-points): 3.2 min on 4 vCPUs (Intel Xeon).", "Our DFT code, r²SCAN DFPT Γ-point phonons with their ground state (6 atoms, 75 k-points): 10 min on 4 vCPUs (Intel Xeon).", "pydefect, finite-size charge corrections, 10 runs: 2 to 3 s each on 4 vCPUs, summing to 21 s.", "Its runs, timed or not, include those on the perfect crystal, and any on an element, but not those behind its hull of competing phases."]}}